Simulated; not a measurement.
{"formula": "Ba3CoMn2O9", "space_group": "C2/m", "property": "orbital make-up of the electronic states", "method": {"name": "r²SCAN+U (U = 2.3 eV on Co and 1.7 eV on Mn), with Löwdin's projections of the states", "program": "our DFT code", "known_error": "In our tests on eleven compounds of Cr to Ni, VASP's U, which acts on other orbitals than our DFT code's, gave the d states 1 to 9 points more of the valence edge, in one made the lowest empty state another band's, and moved the d states' centre up by up to 0.4 eV and the anion's p down by up to 0.6 in the five where those were compared, while another choice of orbitals often changes a share by 10 to 60% of itself."}, "notes": ["Our DFT code projects the states on free atoms' orbitals, made orthogonal by Löwdin's method, and our own script averages over energy, so counts and shares are approximate.", "A shell's centre is the mean energy of the middle 80% of its filled states, over all its element's atoms, and its marks are the means around their 10% and 90% points. Its count includes its share of the bonds, so a formally empty shell has one too.", "What a shell has below the lowest energy that is counted, as in the 2s bands of N, O and F, is left out, so its count can be short.", "Energies are from the valence-band top, and states are counted down to −12 eV, or −17 for Ba 5p. A shell may have gaps between its marks, so its centre is a mean and needn't be a level. Weight in a distant band can pull a mark far out, and the centre too.", "The U lowers the filled states of the shell that it acts on and raises the empty ones, so these figures depend on its size.", "The shares of the highest filled and the lowest empty state are means over any states that are degenerate with them. Those within 0.3 eV can differ, since a flatter band nearby can outweigh that state.", "The rest of the states lies in shells that aren't named, such as most elements' outer s, or in no orbital, as between the atoms. Most metals' empty p shells aren't projected on, so their neighbours' counts and shares take in part of that weight.", "The empty d shell of Ba is projected on for the shares, and not for the counts.", "The d shell of Ba is wide enough to take in part of the neighbours' states, so its weight in the filled states can be too high.", "These states are calculated without spin–orbit coupling, which would split Ba 5p.", "The remaining notes are on the crystal's structure and ground state.", "In our tests on oxides, the gap in r²SCAN with a U missed measured ones by 0.5 eV on average, and was about as often too wide as too narrow.", "r²SCAN+U can choose the wrong magnetic order, or give one to a crystal that really has none.", "With a U, an order of the d orbitals can distort a crystal far more than it really does."], "caution": "The crystal's structure or ground state is in some doubt; see the notes after the results.", "values": {"filled_shells": {"Ba 5p": {"electrons_per_atom": 5.9, "centre_eV": -10.49, "lower_mark_eV": -10.8, "upper_mark_eV": -9.2}, "Co 3d": {"electrons_per_atom": 6.9, "centre_eV": -3.53, "lower_mark_eV": -5.6, "upper_mark_eV": -0.7}, "Mn 3d": {"electrons_per_atom": 4.8, "centre_eV": -3.79, "lower_mark_eV": -5.3, "upper_mark_eV": -1.1}, "O 2p": {"electrons_per_atom": 5.1, "centre_eV": -2.32, "lower_mark_eV": -4.9, "upper_mark_eV": -0.5}}, "shares_within_0.3_eV_of_the_valence_band_top_percent": {"O 2p": 80, "Co 3d": 11, "Mn 3d": 5, "Ba 5d": 2, "the rest": 2}, "shares_within_0.3_eV_of_the_conduction_band_bottom_percent": {"Co 3d": 70, "O 2p": 21, "Mn 3d": 6, "Ba 5d": 2, "the rest": 1}, "shares_of_the_highest_filled_state_percent": {"O 2p": 70, "Co 3d": 21, "Mn 3d": 5, "Ba 5d": 1, "the rest": 3}, "shares_of_the_lowest_empty_state_percent": {"Co 3d": 76, "O 2p": 15, "Mn 3d": 5, "Ba 5d": 3, "the rest": 2}}, "structure": {"cell": {"a": 9.809, "b": 5.651, "c": 7.68, "beta": 114.92}, "sites": [["Ba", "2a", 0, 0, 0], ["Ba", "4i", 0.2188, 0, 0.6539], ["Co", "2d", 0, 0.5, 0.5], ["Mn", "4i", 0.38, 0, 0.1443], ["O", "2b", 0, 0.5, 0], ["O", "4e", 0.25, 0.25, 0], ["O", "4i", 0.2937, 0, 0.3241], ["O", "8j", 0.0142, 0.2816, 0.3272]], "relaxed_in": "r²SCAN+U (U = 2.3 eV on Co and 1.7 eV on Mn)", "starting_structure": "a guess, made by putting other elements into another crystal's structure, and relaxing or resizing it with learned potentials"}, "ground_state": {"method": "r²SCAN+U", "program": "our DFT code", "energy_above_hull_meV_per_atom": 0, "magnetic_order": "antiferromagnetic"}, "notes_on_the_results": {"notes": ["The highest energy at which Ba 5p holds most of the states is −10.08 eV, and the next band begins 4.00 eV above that.", "The remaining notes are on the crystal's structure and ground state.", "The crystal's structure is within 0.1 Å of space group R-3m.", "The crystal's relaxation began in space group R-3m with 15 atoms in the primitive cell, and didn't keep that symmetry.", "The electrons with a U may settle in several states, and this is the lowest that a search found in this cell."]}, "run_times": {"this_property": ["Our DFT code, r²SCAN+U single point with density of states, 2 runs (30 atoms, 6×6×6 k-mesh, 12×12×12 k-mesh for the density of states, spin-polarised): 11 min each on 16 vCPUs (AMD EPYC).", "Of these, the runs added for the analysis of the shells (methods run: r²SCAN+U) used 3.0 vCPU-hours.", "Of these, the runs added for the analysis of the band edges (methods run: r²SCAN+U) used 2.9 vCPU-hours.", "A calculation may also rest on runs that weren't added for it."]}}